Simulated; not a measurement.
{"formula": "Ti3Pt4Bi4", "space_group": "I-42m", "property": "refractive index and optical absorption", "method": {"name": "r²SCAN by independent particles, moved to HSE06's gap, without excitons, local fields, phonons or spin–orbit coupling", "program": "dft", "known_error": "In our tests on 54 crystals with direct gaps over 1.2 eV, it missed the refractive index measured below the gap by 3% on average, while Abbe numbers were about a quarter too high, and absorption near the edge was often only half the measured."}, "notes": ["The onsets share the error of HSE06's gap. In our tests on nine compounds of Pd, Pt or Ir without moments, none an oxide, fluoride or chloride, HSE06 missed the measured gap by 0.3 eV on average, either way.", "Coordinates of k are in the reciprocal axes of the conventional cell.", "The remaining notes are on the crystal's structure and ground state.", "Without spin–orbit coupling, the gap in r²SCAN of a compound of Pb, Bi or Po can be far wider than the real one, as it is in PbTe and Bi₂Te₃."], "caution": "Some of these results are doubtful; see the notes after them.", "structure": {"cell": {"a": 6.371, "c": 12.372}, "sites": [["Ti", "2a", 0, 0, 0], ["Ti", "4d", 0, 0.5, 0.25], ["Pt", "8i", 0.2249, 0.2249, 0.132], ["Bi", "4c", 0, 0.5, 0], ["Bi", "4e", 0, 0, 0.2779]], "relaxed_in": "r²SCAN", "starting_structure": "a calculated one from the Open Quantum Materials Database"}, "values": {"refractive_index_at_long_wavelengths": 4.58, "electronic_permittivity": 20.9, "refractive_index_at_589_nm": 5.29, "refractive_index_at_589_nm_by_polarisation": {"across c": 5.33, "along c": 5.26}, "birefringence_at_long_wavelengths": 0.189, "birefringence_at_589_nm": 0.064, "abbe_number": null, "onset_of_direct_absorption_at_1_per_μm_eV": 1.41, "onset_above_band_gap_eV": 0.68, "onset_of_direct_absorption_at_10_per_μm_eV": 1.55, "direct_absorption_at_589_nm_per_μm": 76, "efficiency_of_an_ideal_solar_cell_0.5_μm_thick_by_direct_absorption_percent": 13.0}, "ground_state": {"method": "r²SCAN", "program": "dft", "energy_above_hull_meV_per_atom": 50, "magnetic_order": "none"}, "notes_on_the_results": {"notes": ["Every transition is moved up by 0.34 eV, which makes the least direct gap 1.41 eV, as in HSE06. The band gap in HSE06 is 0.73 eV, and without phonons nothing is absorbed between the two.", "The transition across r²SCAN's least direct gap, at a point near k = (0.02, 0, 0.56), is allowed: its Kane energy 2|p|²/m is 1.21 eV, as a mean over polarisations (1.8 across c and 0.03 along c). That is summed over the 2 transitions within about 0.03 eV of the lowest.", "Up to 8 eV, the mean ε₂, smoothed by 0.1 eV, has peaks of 38 at 2.0 eV and 13 at 5.3 eV.", "Light of 589 nm lies above the direct gap, so the index there is the real part of a complex one, which we haven't tested and which can change fast with the wavelength. The mean index doesn't rise from 656 nm to 486, where it is 6.43 and 3.99, so it has no Abbe number.", "Sunlight (AM1.5G) offers 59.0 mA/cm² above the band gap of 0.73 eV, of which a film 500 nm thick on a mirror, with no reflection at its front, absorbs 32.5 by direct transitions. With only the radiative loss of a perfect absorber with that gap, a film's efficiency would be 13.0%. With so indirect a gap a real film also absorbs with a phonon's help, as silicon does, and could be far more efficient.", "Spin–orbit coupling, which is left out, narrows the least direct gap by 0.11 eV, and may move the onsets by as much."]}, "run_times": {"this_property": ["HSE06 single point with band energies (11 atoms, 75 k-points, bands at 6 k-points): 59 s on 16 vCPUs (Intel Xeon).", "r²SCAN single point with independent-particle optics (11 atoms, 147 k-points, 167 bands, k·p interpolation between the k-points): 59 s on 4 vCPUs (AMD EPYC).", "r²SCAN single point with independent-particle optics (11 atoms, 147 k-points, 1 k-point for the optics, 52 empty bands): 22 s on 4 vCPUs (AMD EPYC).", "Together these used 21 vCPU-minutes."]}}